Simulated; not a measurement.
{"formula": "LiCrV(PO4)2F2", "space_group": "P1", "property": "electric field gradients and quadrupole couplings", "method": {"name": "r²SCAN+U (U = 1 eV on Cr and 1 eV on V)", "program": "dft", "known_error": "In our tests on 74 crystals, none a known magnet or with a U, 83 quadrupole couplings lay typically 10% from the measured ones, but small ones can be far off, and in four salts with nearly degenerate d orbitals Fe's Mössbauer splittings were mostly 1.6 to 3 times too large."}, "notes": ["The gradients are for atoms at rest. Vzz is the tensor's principal value of largest size. A coupling is the size of eQVzz/h, for the isotope's tabulated quadrupole moment Q (Stone, IAEA, INDC(NDS)-0833, 2021). A site's number counts its element's sites in the structure's order.", "The gradients are those of the magnetic state, whose order, uneven filling of the orbitals or slight distortion can give a site a gradient or an asymmetry that the structure's symmetry forbids. Where it makes a site's atoms differ, the largest is given. An NQR line leaves out the hyperfine field of that order, which would split it.", "The remaining notes are on the crystal's structure and ground state.", "In our tests on oxides, the gap in r²SCAN with a U missed measured ones by 0.5 eV on average, and was about as often too wide as too narrow.", "r²SCAN+U can choose the wrong magnetic order, or give one to a crystal that really has none."], "caution": "Some of these results are doubtful; see the notes after them.", "structure": {"cell": {"a": 5.075, "b": 5.255, "c": 7.207, "alpha": 109.87, "beta": 106.32, "gamma": 97.27}, "sites": [["Li", "1a", 0, 0, 0], ["Cr", "1a", 0.5714, 0.9316, 0.3222], ["V", "1a", 0.0648, 0.4271, 0.8131], ["P", "1a", 0.4994, 0.5536, 0.575], ["P", "1a", 0.63, 0.3127, 0.0639], ["O", "1a", 0.3073, 0.2223, 0.9442], ["O", "1a", 0.328, 0.5567, 0.7274], ["O", "1a", 0.419, 0.259, 0.41], ["O", "1a", 0.4214, 0.7675, 0.4876], ["O", "1a", 0.7226, 0.0983, 0.1525], ["O", "1a", 0.724, 0.6106, 0.2233], ["O", "1a", 0.7922, 0.2859, 0.905], ["O", "1a", 0.8138, 0.6456, 0.7213], ["F", "1a", 0.2119, 0.7552, 0.081], ["F", "1a", 0.9208, 0.109, 0.5567]], "relaxed_in": "r²SCAN+U (U = 1 eV on Cr and 1 eV on V)", "starting_structure": "a calculated one from the Materials Project"}, "values": {"sites": {"Li": {"Vzz_1e21_V_per_m2": -0.1, "asymmetry": 0.28, "isotope": "7Li", "quadrupole_coupling_size_MHz": 0.096, "highest_NQR_line_MHz": 0.049}, "Cr": {"Vzz_1e21_V_per_m2": 5.04, "asymmetry": 0.1, "isotope": "53Cr", "quadrupole_coupling_size_MHz": 18.3, "highest_NQR_line_MHz": 9.16}, "V": {"Vzz_1e21_V_per_m2": -3.81, "asymmetry": 0.79, "Vzz_axis": "towards a neighbouring O", "isotope": "51V", "quadrupole_coupling_size_MHz": 4.79, "highest_NQR_line_MHz": 0.958}, "P1": {"Vzz_1e21_V_per_m2": 3.75, "asymmetry": 0.81}, "P2": {"Vzz_1e21_V_per_m2": 2.77, "asymmetry": 0.91}, "O1": {"Vzz_1e21_V_per_m2": 9.44, "asymmetry": 0.43, "isotope": "17O", "quadrupole_coupling_size_MHz": 5.84, "highest_NQR_line_MHz": 1.69}, "O2": {"Vzz_1e21_V_per_m2": 8.58, "asymmetry": 0.04, "isotope": "17O", "quadrupole_coupling_size_MHz": 5.31, "highest_NQR_line_MHz": 1.59}, "O3": {"Vzz_1e21_V_per_m2": 9.92, "asymmetry": 0.21, "isotope": "17O", "quadrupole_coupling_size_MHz": 6.14, "highest_NQR_line_MHz": 1.83}, "O4": {"Vzz_1e21_V_per_m2": 9.72, "asymmetry": 0.32, "isotope": "17O", "quadrupole_coupling_size_MHz": 6.01, "highest_NQR_line_MHz": 1.77}, "O5": {"Vzz_1e21_V_per_m2": 9.29, "asymmetry": 0.45, "isotope": "17O", "quadrupole_coupling_size_MHz": 5.75, "highest_NQR_line_MHz": 1.66}, "O6": {"Vzz_1e21_V_per_m2": 9.9, "asymmetry": 0.14, "isotope": "17O", "quadrupole_coupling_size_MHz": 6.13, "highest_NQR_line_MHz": 1.83}, "O7": {"Vzz_1e21_V_per_m2": 9.4, "asymmetry": 0.09, "isotope": "17O", "quadrupole_coupling_size_MHz": 5.82, "highest_NQR_line_MHz": 1.74}, "O8": {"Vzz_1e21_V_per_m2": 9.24, "asymmetry": 0.32, "isotope": "17O", "quadrupole_coupling_size_MHz": 5.72, "highest_NQR_line_MHz": 1.68}, "F1": {"Vzz_1e21_V_per_m2": 9.99, "asymmetry": 0.48}, "F2": {"Vzz_1e21_V_per_m2": 11.8, "asymmetry": 0.27}}}, "ground_state": {"method": "r²SCAN+U", "program": "dft", "energy_above_hull_meV_per_atom": 5, "magnetic_order": "ferromagnetic"}, "notes_on_the_results": {"notes": ["By Löwdin's projections, V's d orbitals hold 3.04 electrons, and dxy + dx²−y² − (dxz + dyz)/2 − dz² is −0.33, with z along the axis of Vzz. These counts move charge from anions to cations, so they compare only between sites with like neighbours, and to about 0.03 electron. A positive imbalance makes Vzz more positive, but uneven p orbitals, which aren't counted, often outweigh it.", "Where the asymmetry is near 1, Vzz's sign and axis say little.", "The remaining notes are on the crystal's structure and ground state.", "The electrons with a U may settle in several states, and this is the lowest that a search found in this cell."]}, "run_times": {"this_property": ["r²SCAN+U single point with electric field gradients (15 atoms, 320 k-points, spin-polarised): 30 s on 16 vCPUs (AMD EPYC).", "r²SCAN+U single point (15 atoms, 320 k-points, spin-polarised): 92 s on 16 vCPUs (Intel Xeon).", "Together these used 33 vCPU-minutes."]}}